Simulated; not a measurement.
{"formula": "Lu3SbO7", "space_group": "P-1", "property": "Mössbauer parameters", "of": {"nucleus": "121Sb"}, "method": {"name": "r²SCAN", "program": "dft", "known_error": "In our tests its isomer shifts missed 16 measured ones by 0.5 mm/s on average, and its quadrupole couplings missed 83 measured ones of various elements, three of them Sb's, by 10% in the median."}, "notes": ["The parameters are for atoms at rest. Velocities are for the γ ray of 37.13 keV. The coupling is eQVzz, for the ground level's tabulated quadrupole moment Q of −543 mb (Stone, IAEA, INDC(NDS)-0833, 2021). A site's number counts its element's sites in the structure's order.", "The isomer shift is against InSb, from the density at the nucleus by a straight line that is fitted to the measured shifts of 16 sites. In our tests that line put InSb itself at +0.47 mm/s, and not at zero. How well it ranks similar crystals hasn't been tested.", "Spin–orbit coupling is left out, which can move the gradients at and beside Lu and Sb. In our tests it moved some heavy elements' by next to nothing, and Bi's in Bi₂Se₃ by over half.", "The remaining notes are on the crystal's structure and ground state.", "The gap in r²SCAN is typically 20 to 30% too narrow, by our tests.", "With spin–orbit coupling a gap in r²SCAN is usually too narrow, so it needn't be nearer the real one than the gap without."], "caution": "The crystal's structure or ground state is in some doubt; see the notes after the results.", "values": {"sites": {"Sb1": {"isomer_shift_mm_per_s": 8.18, "quadrupole_coupling_mm_per_s": -5.71, "Vzz_1e21_V_per_m2": 13.0, "asymmetry": 0.48, "Vzz_axis": "along c"}, "Sb2": {"isomer_shift_mm_per_s": 8.04, "quadrupole_coupling_mm_per_s": 4.81, "Vzz_1e21_V_per_m2": -11.0, "asymmetry": 0.61, "Vzz_axis": "towards a neighbouring O"}}, "mean_isomer_shift_mm_per_s": 8.11}, "structure": {"cell": {"a": 6.273, "b": 6.332, "c": 7.398, "alpha": 73.26, "beta": 89.72, "gamma": 81.72}, "sites": [["Lu", "2i", 0.2652, 0.4672, 0.3885], ["Lu", "2i", 0.2661, 0.4627, 0.8841], ["Lu", "2i", 0.4592, 0.9944, 0.2509], ["Sb", "1a", 0, 0, 0], ["Sb", "1b", 0, 0, 0.5], ["O", "2i", 0.0705, 0.663, 0.6139], ["O", "2i", 0.0759, 0.6762, 0.043], ["O", "2i", 0.1038, 0.9299, 0.2682], ["O", "2i", 0.2919, 0.0651, 0.5178], ["O", "2i", 0.2934, 0.0692, 0.9508], ["O", "2i", 0.4436, 0.3494, 0.1663], ["O", "2i", 0.457, 0.3605, 0.6574]], "relaxed_in": "r²SCAN", "starting_structure": "a guess, made by putting other elements into another crystal's structure, and relaxing or resizing it with learned potentials"}, "ground_state": {"method": "r²SCAN", "program": "dft", "energy_above_hull_meV_per_atom": 0, "magnetic_order": "none"}, "notes_on_the_results": {"notes": ["By Löwdin's projections, Sb1's valence shell holds 0.96 s and 1.76 p electrons, of which the p orbital along the axis of Vzz holds 0.58 electrons, and the two across it 0.59 each on average; Sb2's valence shell holds 0.97 s and 1.76 p electrons, of which the p orbital along the axis of Vzz holds 0.59 electrons, and the two across it 0.58 each on average. These counts move charge from anions to cations, so they compare only between sites with like neighbours, and to about 0.03 electron. In our tests an imbalance of under 0.2 electron followed the gradient poorly. In a few test crystals an s electron was worth about −19 mm/s of shift, and a p electron +1.", "The remaining notes are on the crystal's structure and ground state.", "The ground state's band edges weren't searched for again with spin–orbit coupling, so its gap with that may be too wide."]}, "run_times": {"this_property": ["r²SCAN single point with electric field gradients (22 atoms, 144 k-points): 35 s on 16 vCPUs (Intel Xeon).", "r²SCAN single point (22 atoms, 144 k-points): 37 s on 16 vCPUs (Intel Xeon).", "Together these used 19 vCPU-minutes."]}}